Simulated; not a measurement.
{"formula": "LaIr2Al9", "space_group": "I4_1/amd", "property": "Bader charges", "method": {"name": "r²SCAN, with Bader's analysis of the density", "program": "our DFT code", "known_error": "In our tests on over 100 crystals, our DFT code's and VASP's mean charges of an element differed by 0.01 e in the median, and by about 0.3 e at most, in perchlorates, where our DFT code's match a calculation with all the electrons."}, "notes": ["Sites are numbered by element in the order of the structure's list, and are given only where an element's atoms differ by 0.05 e or more.", "A Bader charge is not an oxidation state: in a salt it's usually smaller, and in an alloy it also counts how the atoms share the space.", "Our own script averages the atoms' charges, and gives any maximum of the density on a bond between two like atoms of a non-metal or metalloid to those atoms.", "Electrons between the atoms, as in an electride, count as an atom's unless the density has a maximum there.", "The values leave out spin–orbit coupling."], "values": {"mean_charges_e": {"La": 1.34, "Ir": -5.34, "Al": 1.04}, "charges_of_unlike_sites_e": {"Al1": 1.53, "Al2": 0.98}, "mean_basin_volumes_Å3": {"La": 22.5, "Ir": 38.7, "Al": 11.2}}, "structure": {"origin_choice": 2, "cell": {"a": 10.696, "c": 7.009}, "sites": [["La", "4a", 0, 0.75, 0.125], ["Ir", "8d", 0, 0, 0.5], ["Al", "4b", 0, 0.25, 0.375], ["Al", "32i", 0.1227, 0.0483, 0.1872]], "relaxed_in": "r²SCAN", "starting_structure": "a calculated one from the Alexandria database"}, "ground_state": {"method": "r²SCAN", "program": "our DFT code", "energy_above_hull_meV_per_atom": 20, "magnetic_order": "none"}, "run_times": {"this_property": ["Our DFT code, r²SCAN single point with Bader charges (24 atoms, 256 k-points): 37 s on 16 vCPUs (AMD EPYC)."]}}